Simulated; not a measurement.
{"formula": "LaRh2", "space_group": "Fd-3m", "property": "relaxed structure and ground state", "method": {"name": "PBE0", "program": "dft", "in_general": "The crystal is relaxed with density functional theory in a plane-wave PAW code, using PBE0, a hybrid functional with a quarter of exact exchange, with spin. DFT starts from a learned potential's guess (PET-MAD or PET-OMat) where that lies near the starting structure, and from the starting structure too where the guess goes far. A few collinear magnetic orders are tried wherever a moment survives, and the relaxation keeps the starting symmetry unless such an order lowers it. All this is at 0 K, for perfectly ordered crystals, without zero-point energy, spin–orbit coupling, a Hubbard U or long-range dispersion forces. Here r²SCAN relaxes each crystal first and searches its magnetic orders. PBE0 then relaxes it again on a coarser k-mesh, and its energy is corrected to the usual mesh by the change that r²SCAN shows between the two. In HSE06, where we tested it, that leaves an error of about 2 meV per atom in an insulator, and up to 20 in a metal. Where both functionals give a crystal no moments and a gap of over 0.15 eV, and r²SCAN shows that the coarser mesh displaces its structure, that is corrected in the same way."}, "notes": ["PBE0 began from r²SCAN's result, and ran on a coarser k-mesh. Its energy is corrected to the usual mesh by the change that r²SCAN shows between the two, which in a metal leaves it uncertain by 5 to 20 meV per atom."], "structure": {"origin_choice": 2, "cell": {"a": 7.621}, "sites": [["La", "8a", 0.125, 0.125, 0.125], ["Rh", "16d", 0.5, 0.5, 0.5]], "relaxed_in": "PBE0", "starting_structure": "a measured one from the Crystallography Open Database", "before_relaxation": {"space_group": "Fd-3m", "origin_choice": 2, "cell": {"a": 7.628}, "sites": [["La", "8a", 0.125, 0.125, 0.125], ["Rh", "16d", 0.5, 0.5, 0.5]]}}, "values": {"volume_Å3_per_atom": 18.44, "density_g_per_cm3": 10.34, "formation_energy_eV_per_atom": -0.861, "band_gap_eV": 0.0, "magnetic_order": "none"}, "measured": ["Measured at an unlisted temperature: a = 7.628 Å (Transactions of the Metallurgical Society of AIME 245, 1561, 1969; COD 1539384). The relaxed volume is 0.3% smaller."], "notes_on_the_results": {"notes": ["Relaxed LaRh₂: space group Fd-3m, 6 atoms in the primitive cell, 18.44 Å³ per atom, 10.34 g/cm³", "Neighbours: La has 12 Rh at 3.16 Å and 4 La at 3.30 Å. Rh has 6 Rh at 2.69 Å and 6 La at 3.16 Å [icosahedron].", "Formation energy: −0.861 eV per atom, from double hcp La (space group P6_3/mmc) and fcc Rh (space group Fm-3m).", "Magnetism: no moments. No lower state with moments came from a search in r²SCAN, or from a start with high spins in PBE0.", "r²SCAN had relaxed the crystal to 18.66 Å³ per atom.", "Band gap (PBE0): none, so it is a metal."]}, "run_times": {"this_calculation": ["The learned potential PET-MAD, first guess at the structure, which DFT may not use (6 atoms): 12 s on 4 vCPUs (AMD EPYC).", "r²SCAN single point, 7 runs (6 atoms): from 4 s (7×7×7 k-mesh, light settings) to 9 s (9×9×9 k-mesh) on 4 vCPUs (AMD EPYC), summing to 42 s.", "r²SCAN relaxation (6 atoms, 7×7×7 k-mesh, 5 steps): 10 s on 4 vCPUs (AMD EPYC).", "PBE0 single point, 3 runs (6 atoms, 5×5×5 k-mesh): from 28 s to 64 s (spin-polarised) on 16 vCPUs (AMD EPYC), summing to 2.3 min.", "PBE0 relaxation (6 atoms, 5×5×5 k-mesh, 4 steps): 90 s on 16 vCPUs (AMD EPYC).", "Together these used 66 vCPU-minutes."]}}